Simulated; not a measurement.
{"formula": "NiIrPt2", "space_group": "R3m", "property": "Bader charges", "method": {"name": "r²SCAN, with Bader's analysis of the density", "program": "our DFT code", "known_error": "In our tests on over 100 crystals, our DFT code's and VASP's mean charges of an element differed by 0.01 e in the median, and by about 0.3 e at most, in perchlorates, where our DFT code's match a calculation with all the electrons."}, "notes": ["Sites are numbered by element in the order of the structure's list, and are given only where an element's atoms differ by 0.05 e or more.", "A Bader charge is not an oxidation state: in a salt it's usually smaller, and in an alloy it also counts how the atoms share the space.", "Our own script averages the atoms' charges, and gives any maximum of the density on a bond between two like atoms of a non-metal or metalloid to those atoms.", "Electrons between the atoms, as in an electride, count as an atom's unless the density has a maximum there.", "The values leave out spin–orbit coupling.", "The remaining notes are on the crystal's structure and ground state.", "r²SCAN can give a metal moments that are too large, or that the real one lacks, and can choose the wrong order."], "structure": {"cell": {"a": 2.721, "c": 26.308}, "sites": [["Ni", "3a", 0, 0, 0], ["Ir", "3a", 0, 0, 0.2576], ["Pt", "3a", 0, 0, 0.5035], ["Pt", "3a", 0, 0, 0.7457]], "relaxed_in": "r²SCAN", "starting_structure": "a calculated one from the Alexandria database"}, "values": {"mean_charges_e": {"Ni": 0.4, "Ir": -0.12, "Pt": -0.14}, "charges_of_unlike_sites_e": {"Pt1": -0.06, "Pt2": -0.22}, "mean_basin_volumes_Å3": {"Ni": 10.2, "Ir": 15.1, "Pt": 15.5}}, "ground_state": {"method": "r²SCAN", "program": "our DFT code", "energy_above_hull_meV_per_atom": 83, "magnetic_order": "antiferromagnetic"}, "run_times": {"this_property": ["Our DFT code, r²SCAN single point with Bader charges (8 atoms, 1,728 k-points, spin-polarised): 74 s on 16 vCPUs (AMD EPYC)."]}}